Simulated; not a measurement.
{"material": "amorphous Al₀.₆Sc₀.₄O₁.₂₉N₀.₁₄ on monolayer WS₂", "family": "amorphous insulators on monolayer channels", "design": {"channel": "WS2", "host": "Al", "guest": "Sc", "share": 0.4, "nitrogen": 0.1}, "what": "one periodic stack of amorphous Al₀.₆Sc₀.₄O₁.₂₉N₀.₁₄ and monolayer WS₂, with two interfaces", "formula": "Al33Sc22W12H8N9O73S24", "method": "A stack is periodic, with one perfect trigonal prismatic sheet of 12 formula units between the two faces of a film of the insulator. The film was melted and quenched alone by the learned potential PET-MAD, with every mass set to 25 u, and four hydrogens on each face, which extra anions balance (two H₂O in an oxide). Restraints kept it within 21 Å, the anions apart, and each hydrogen on an anion near its face. That potential, with D3's dispersion, laid the sheet on the film and set the stack's height. Then r²SCAN+rVV10 relaxed its atoms for up to about eight steps at Γ, and r²SCAN at one other k-point lined up the sheet and the film's middle by the potentials at their atoms. The insulator's edges are medians over 6 cells of the glass alone, which PET-MAD quenched and r²SCAN relaxed. They are from PBE0 with 1/ε∞ of exact exchange, in one snapshot of PET-MAD's zero-point and 300 K vibrations. The sheet is cut from the 2H crystal, as r²SCAN+rVV10 relaxes that. Its edges are the free sheet's in HSE06, each moved as spin–orbit coupling moves r²SCAN's. The code is our DFT code, but for the crystal, the spin–orbit shifts and the glass's ε∞, which are VASP's.", "check_against_measurements": {"summary": "This method failed its check, against 20 barriers for holes by photoemission on MoS₂ and WS₂ of one or more layers. A change of insulator was 1.31 eV off (root mean square), where 0.5 was allowed and predicting no change gives 1.28. The values were 1.0 eV off, and the worst, one each of TiO₂ and ZnO, 2.5 eV. Three changes of channel on silica were 0.95 eV off, against 0.57. Six conduction edges by internal photoemission were from 0.4 eV too low to 1.4 eV too high. These figures are from before hydrogen was tethered to the anions in the melt. The channel's gap, which the barrier for electrons subtracts, is unchecked, as are the density, the permittivity and the bonds.", "properties": {}}, "caveats": ["The barriers rest on the dipoles of the film's faces, which the potential and the assumed amount of hydrogen set, and the standard errors leave that out. The potential feels no long-range field, and nothing keeps a film unpolarised. So a stack's barriers are for the film's middle, between faces whose own can differ by 2 eV. An insulator that is grown on a sheet may meet it quite differently, and its screening of the sheet's gap isn't included.", "A stack has a gap if r²SCAN gives it over 0.3 eV at its one k-point. The others are averaged in, and the mean is unsound if they are the majority.", "By our own rule, a cell is partly crystallised if its cations' strongest Bragg peak is over half a perfect crystal's. Glassy ones have 0.15 to 0.4 of it, and some lie between.", "The hybrid's gaps of these glasses can miss those of real films by about 2 eV either way. Silica's is 9.9 eV against a measured 8.9 (Afanas'ev and Stesmans, 2000).", "The quick quench leaves defects in some films, such as molecules of water, or silicon with under four anions."], "against_photoemission": "This very pair wasn't compared. In the check's Al₂O₃ on monolayer WS₂, the barrier for holes is 0.32 eV above one group's measured value. Nitrogen moves the valence edge, and this design may miss by another amount.", "this_stack": {"electron_barrier_ev": 2.087, "hole_barrier_ev": 1.746, "r2scan_gap_at_one_k_point_ev": 1.874}, "mean_of_all_stacks": {"electron_barrier_ev": 2.027, "hole_barrier_ev": 1.811, "percent_with_a_gap": 100.0}, "partly_crystallised": false, "strongest_bragg_peak_of_the_cations": 0.193, "closest_pair_across_without_hydrogen": {"atoms": "S–O", "angstrom": 2.91}, "hydrogens_on_no_anion": 0, "oxygens_with_two_or_more_hydrogens": 0, "quench_ps": 15.0, "structure_from_learned_potential": {"lattice_angstrom": [[10.97, 0.0, 0.0], [-5.485, 9.5, 0.0], [0.0, 0.0, 24.169]], "sites_fractional": [["W", 0.1633, 0.665, 0.0584], ["S", 0.8303, 0.331, 0.9941], ["S", 0.8297, 0.3323, 0.1236], ["W", 0.3299, 0.9978, 0.059], ["S", 0.9968, 0.6649, 0.9932], ["S", 0.9967, 0.666, 0.1224], ["W", 0.1614, 0.1635, 0.0599], ["S", 0.8286, 0.8316, 0.9928], ["S", 0.8286, 0.8339, 0.1201], ["W", 0.33, 0.4985, 0.0593], ["S", 0.9988, 0.1671, 0.9938], ["S", 0.9944, 0.164, 0.1235], ["W", 0.4966, 0.8322, 0.0576], ["S", 0.1631, 0.4975, 0.9947], ["S", 0.164, 0.4994, 0.1239], ["W", 0.4984, 0.3313, 0.0602], ["S", 0.1644, 0.9999, 0.9944], ["S", 0.1614, 0.9959, 0.1235], ["W", 0.6628, 0.6643, 0.0577], ["S", 0.3305, 0.3285, 0.9972], ["S", 0.3306, 0.3324, 0.1244], ["W", 0.8294, 0.0004, 0.0571], ["S", 0.496, 0.6639, 0.9937], ["S", 0.4983, 0.6667, 0.1225], ["W", 0.6633, 0.1648, 0.0588], ["S", 0.3294, 0.832, 0.9934], ["S", 0.33, 0.8308, 0.123], ["W", 0.8307, 0.4986, 0.0582], ["S", 0.4969, 0.1656, 0.9947], ["S", 0.497, 0.1638, 0.1243], ["W", 0.9965, 0.8315, 0.0575], ["S", 0.662, 0.4963, 0.9938], ["S", 0.6664, 0.5013, 0.1233], ["W", 0.9967, 0.3317, 0.0591], ["S", 0.6626, 0.0001, 0.9927], ["S", 0.6628, 0.9974, 0.1225], ["O", 0.8209, 0.8629, 0.4014], ["N", 0.768, 0.6183, 0.7131], ["O", 0.0795, 0.6416, 0.2569], ["Sc", 0.2231, 0.6793, 0.7496], ["Al", 0.9324, 0.4881, 0.2787], ["O", 0.7596, 0.1903, 0.7636], ["O", 0.2813, 0.2836, 0.7122], ["O", 0.8046, 0.3846, 0.4581], ["N", 0.4822, 0.8166, 0.5648], ["Al", 0.031, 0.375, 0.6923], ["O", 0.6753, 0.8171, 0.2667], ["Sc", 0.1182, 0.1115, 0.7503], ["N", 0.064, 0.8726, 0.5848], ["Al", 0.7062, 0.4506, 0.3433], ["Sc", 0.3866, 0.6247, 0.6195], ["O", 0.551, 0.543, 0.2367], ["Al", 0.1534, 0.9126, 0.6526], ["O", 0.0971, 0.5169, 0.4357], ["O", 0.9314, 0.0949, 0.6029], ["Al", 0.0992, 0.5278, 0.5105], ["Al", 0.456, 0.7154, 0.5022], ["Sc", 0.3938, 0.1908, 0.6866], ["O", 0.2822, 0.4084, 0.437], ["O", 0.7559, 0.1063, 0.4707], ["Al", 0.6853, 0.2192, 0.4794], ["O", 0.1004, 0.8909, 0.4583], ["O", 0.5267, 0.578, 0.5842], ["Sc", 0.2, 0.4194, 0.8299], ["Sc", 0.8025, 0.0465, 0.6744], ["Sc", 0.5005, 0.6319, 0.8565], ["O", 0.2017, 0.479, 0.7448], ["O", 0.4413, 0.3832, 0.5085], ["Al", 0.3503, 0.4586, 0.7293], ["O", 0.4797, 0.56, 0.6827], ["O", 0.3194, 0.6555, 0.8251], ["Sc", 0.5156, 0.067, 0.2965], ["O", 0.0778, 0.6715, 0.8097], ["Sc", 0.6335, 0.6697, 0.3947], ["O", 0.1028, 0.2178, 0.8152], ["Al", 0.5131, 0.6547, 0.2727], ["O", 0.0874, 0.6813, 0.5271], ["N", 0.8925, 0.7587, 0.2352], ["O", 0.9091, 0.9659, 0.5126], ["O", 0.9806, 0.1965, 0.7216], ["Al", 0.9242, 0.4137, 0.4079], ["O", 0.8255, 0.06, 0.8369], ["Al", 0.8024, 0.8026, 0.7192], ["O", 0.0657, 0.8981, 0.3404], ["N", 0.3676, 0.9734, 0.3754], ["O", 0.6273, 0.1626, 0.5506], ["Al", 0.9297, 0.6136, 0.6936], ["O", 0.3237, 0.4791, 0.8982], ["Al", 0.9729, 0.9462, 0.4487], ["O", 0.4075, 0.7427, 0.4355], ["O", 0.7388, 0.6379, 0.3262], ["O", 0.2827, 0.9481, 0.8575], ["O", 0.6904, 0.6602, 0.8354], ["Al", 0.4793, 0.3534, 0.4425], ["O", 0.818, 0.866, 0.6503], ["Al", 0.6684, 0.2188, 0.6974], ["O", 0.3428, 0.7318, 0.6777], ["O", 0.2813, 0.5554, 0.5272], ["O", 0.1235, 0.0494, 0.6713], ["Sc", 0.646, 0.5033, 0.7836], ["O", 0.1645, 0.34, 0.34], ["N", 0.6134, 0.968, 0.3486], ["N", 0.6043, 0.3088, 0.6461], ["Sc", 0.8863, 0.8556, 0.3135], ["O", 0.9046, 0.5617, 0.6227], ["O", 0.9848, 0.5002, 0.7266], ["O", 0.9877, 0.8829, 0.8781], ["O", 0.895, 0.064, 0.3077], ["O", 0.3712, 0.9117, 0.2566], ["Al", 0.433, 0.9142, 0.6879], ["O", 0.5261, 0.2167, 0.4573], ["Al", 0.2576, 0.7354, 0.2693], ["O", 0.9969, 0.3781, 0.827], ["O", 0.6186, 0.4802, 0.4051], ["O", 0.8921, 0.4987, 0.3528], ["O", 0.3453, 0.2484, 0.6093], ["O", 0.0338, 0.119, 0.4229], ["Al", 0.1726, 0.882, 0.5242], ["Sc", 0.0927, 0.8581, 0.8131], ["Al", 0.446, 0.1506, 0.3916], ["N", 0.7631, 0.435, 0.82], ["Sc", 0.1581, 0.2273, 0.6256], ["Sc", 0.8003, 0.0542, 0.3988], ["O", 0.4096, 0.9038, 0.7613], ["O", 0.7128, 0.8936, 0.7428], ["Al", 0.9495, 0.6836, 0.5693], ["Al", 0.9298, 0.2064, 0.7964], ["Sc", 0.6239, 0.5179, 0.644], ["O", 0.6081, 0.0374, 0.6703], ["Al", 0.1918, 0.2525, 0.3961], ["O", 0.428, 0.4813, 0.7954], ["O", 0.7582, 0.4572, 0.2652], ["O", 0.8453, 0.2797, 0.6599], ["O", 0.2681, 0.7141, 0.3437], ["O", 0.9439, 0.8933, 0.7708], ["Al", 0.4023, 0.0477, 0.7988], ["O", 0.6906, 0.1075, 0.2469], ["Sc", 0.6247, 0.9695, 0.8041], ["Al", 0.9418, 0.4944, 0.8037], ["O", 0.604, 0.8344, 0.8612], ["Al", 0.2891, 0.4001, 0.5097], ["N", 0.5282, 0.2145, 0.7526], ["Al", 0.9031, 0.9032, 0.5826], ["O", 0.3389, 0.2279, 0.399], ["Al", 0.4379, 0.854, 0.3781], ["Al", 0.9888, 0.2555, 0.3151], ["O", 0.579, 0.66, 0.4778], ["Al", 0.6336, 0.5805, 0.5305], ["O", 0.1495, 0.2555, 0.5384], ["O", 0.8063, 0.7108, 0.5542], ["Al", 0.7233, 0.5936, 0.2505], ["Al", 0.4899, 0.9802, 0.5601], ["O", 0.5573, 0.0939, 0.8431], ["O", 0.3517, 0.0001, 0.5345], ["O", 0.6727, 0.4441, 0.5511], ["Sc", 0.2719, 0.5487, 0.3836], ["O", 0.963, 0.3731, 0.5422], ["O", 0.3526, 0.6454, 0.2453], ["O", 0.1653, 0.4152, 0.641], ["O", 0.2421, 0.0326, 0.7705], ["Sc", 0.1622, 0.8313, 0.3827], ["O", 0.4679, 0.6241, 0.3449], ["Sc", 0.4862, 0.2514, 0.5616], ["O", 0.0933, 0.7706, 0.7003], ["Sc", 0.8135, 0.8733, 0.8419], ["Sc", 0.7911, 0.3585, 0.5935], ["Al", 0.6636, 0.2509, 0.8066], ["O", 0.3417, 0.989, 0.6546], ["Sc", 0.943, 0.1698, 0.5262], ["O", 0.9007, 0.2584, 0.3765], ["O", 0.576, 0.2577, 0.3415], ["O", 0.9462, 0.3395, 0.2654], ["Al", 0.714, 0.9832, 0.2855], ["H", 0.3173, 0.5911, 0.2117], ["H", 0.9773, 0.7436, 0.2339], ["H", 0.7784, 0.2008, 0.2453], ["H", 0.897, 0.8158, 0.2015], ["H", 0.321, 0.9375, 0.8917], ["H", 0.32, 0.4104, 0.9243], ["H", 0.0365, 0.9198, 0.9126], ["H", 0.305, 0.7123, 0.8519]]}, "structure_after_r2scan": {"lattice_angstrom": [[10.97, 0.0, 0.0], [-5.485, 9.5, 0.0], [0.0, 0.0, 24.169]], "sites_fractional": [["W", 0.1479, 0.6526, 0.0578], ["S", 0.8152, 0.3185, 0.993], ["S", 0.8149, 0.3202, 0.1232], ["W", 0.3153, 0.9861, 0.0591], ["S", 0.9818, 0.6528, 0.9923], ["S", 0.9814, 0.6522, 0.1223], ["W", 0.1466, 0.1514, 0.0599], ["S", 0.8136, 0.8194, 0.9925], ["S", 0.8128, 0.8209, 0.1207], ["W", 0.315, 0.4864, 0.0588], ["S", 0.9834, 0.1542, 0.9933], ["S", 0.9788, 0.1518, 0.1238], ["W", 0.4823, 0.8203, 0.0576], ["S", 0.1482, 0.4855, 0.9937], ["S", 0.1482, 0.487, 0.1236], ["W", 0.4829, 0.3188, 0.06], ["S", 0.1493, 0.9876, 0.9944], ["S", 0.1466, 0.9835, 0.124], ["W", 0.6476, 0.6519, 0.0576], ["S", 0.3148, 0.316, 0.9967], ["S", 0.3149, 0.3197, 0.1247], ["W", 0.814, 0.9876, 0.0571], ["S", 0.4815, 0.6528, 0.9934], ["S", 0.4832, 0.6544, 0.1226], ["W", 0.6482, 0.1526, 0.0584], ["S", 0.3149, 0.8204, 0.993], ["S", 0.3149, 0.8181, 0.123], ["W", 0.8154, 0.486, 0.0574], ["S", 0.4815, 0.1532, 0.994], ["S", 0.4823, 0.1515, 0.1245], ["W", 0.981, 0.8187, 0.0576], ["S", 0.6465, 0.4838, 0.9931], ["S", 0.6516, 0.4881, 0.1232], ["W", 0.9815, 0.3195, 0.0586], ["S", 0.6477, 0.9877, 0.9922], ["S", 0.6478, 0.9854, 0.1228], ["O", 0.8282, 0.8662, 0.4018], ["N", 0.7669, 0.6186, 0.7122], ["O", 0.086, 0.6443, 0.2558], ["Sc", 0.2235, 0.6803, 0.7496], ["Al", 0.9383, 0.4919, 0.2782], ["O", 0.7595, 0.193, 0.7643], ["O", 0.2799, 0.2864, 0.7127], ["O", 0.8098, 0.3903, 0.4572], ["N", 0.4868, 0.8202, 0.5646], ["Al", 0.0326, 0.3783, 0.6928], ["O", 0.6815, 0.8204, 0.2673], ["Sc", 0.1159, 0.1139, 0.7501], ["N", 0.0684, 0.877, 0.5852], ["Al", 0.7124, 0.4534, 0.3433], ["Sc", 0.3886, 0.6284, 0.6193], ["O", 0.5579, 0.548, 0.2367], ["Al", 0.154, 0.9155, 0.6538], ["O", 0.1037, 0.5261, 0.4357], ["O", 0.9345, 0.0993, 0.6036], ["Al", 0.1046, 0.5322, 0.5107], ["Al", 0.4611, 0.7182, 0.5024], ["Sc", 0.3915, 0.1917, 0.6878], ["O", 0.2833, 0.4117, 0.4375], ["O", 0.764, 0.1126, 0.4702], ["Al", 0.6934, 0.2251, 0.4794], ["O", 0.1073, 0.8943, 0.459], ["O", 0.5276, 0.5805, 0.5835], ["Sc", 0.2006, 0.4194, 0.8302], ["Sc", 0.8031, 0.0491, 0.6743], ["Sc", 0.5008, 0.6334, 0.855], ["O", 0.2005, 0.4802, 0.7452], ["O", 0.4432, 0.3817, 0.5082], ["Al", 0.3489, 0.4613, 0.7289], ["O", 0.4793, 0.5619, 0.6827], ["O", 0.3204, 0.656, 0.8253], ["Sc", 0.5225, 0.0705, 0.2959], ["O", 0.0804, 0.6746, 0.8105], ["Sc", 0.6408, 0.6734, 0.3951], ["O", 0.1017, 0.2184, 0.8159], ["Al", 0.5196, 0.6587, 0.2734], ["O", 0.0935, 0.6858, 0.5279], ["N", 0.9006, 0.763, 0.2352], ["O", 0.9163, 0.9722, 0.5125], ["O", 0.9807, 0.1993, 0.7221], ["Al", 0.9315, 0.4198, 0.408], ["O", 0.825, 0.0617, 0.8368], ["Al", 0.8013, 0.8034, 0.7182], ["O", 0.0709, 0.8945, 0.3412], ["N", 0.3745, 0.9766, 0.3747], ["O", 0.6352, 0.1674, 0.5505], ["Al", 0.9304, 0.6159, 0.6937], ["O", 0.3284, 0.4745, 0.8981], ["Al", 0.9808, 0.9506, 0.4491], ["O", 0.4124, 0.7464, 0.4357], ["O", 0.7449, 0.6414, 0.3265], ["O", 0.2813, 0.955, 0.8569], ["O", 0.6886, 0.6623, 0.8326], ["Al", 0.4896, 0.3566, 0.4433], ["O", 0.8204, 0.8696, 0.6499], ["Al", 0.6698, 0.2217, 0.6982], ["O", 0.3441, 0.7344, 0.6783], ["O", 0.2859, 0.5584, 0.5271], ["O", 0.128, 0.0554, 0.6707], ["Sc", 0.6448, 0.5025, 0.7824], ["O", 0.1733, 0.3449, 0.3394], ["N", 0.6215, 0.9724, 0.3487], ["N", 0.6065, 0.3102, 0.6464], ["Sc", 0.8951, 0.8609, 0.3146], ["O", 0.9109, 0.566, 0.6227], ["O", 0.9855, 0.5032, 0.727], ["O", 0.9855, 0.8826, 0.876], ["O", 0.9028, 0.0685, 0.3081], ["O", 0.3796, 0.9136, 0.2562], ["Al", 0.4333, 0.9168, 0.6885], ["O", 0.5332, 0.2185, 0.4568], ["Al", 0.2633, 0.7385, 0.2697], ["O", 0.9981, 0.3809, 0.827], ["O", 0.627, 0.4839, 0.4052], ["O", 0.8992, 0.503, 0.3522], ["O", 0.3539, 0.261, 0.611], ["O", 0.042, 0.1209, 0.4212], ["Al", 0.1788, 0.8863, 0.5255], ["Sc", 0.0936, 0.8603, 0.8107], ["Al", 0.4518, 0.1538, 0.3911], ["N", 0.7643, 0.4387, 0.8205], ["Sc", 0.162, 0.2329, 0.6256], ["Sc", 0.8093, 0.0591, 0.3987], ["O", 0.4094, 0.9072, 0.7619], ["O", 0.7125, 0.8944, 0.743], ["Al", 0.9543, 0.6881, 0.5695], ["Al", 0.9293, 0.2087, 0.7969], ["Sc", 0.6188, 0.5155, 0.6438], ["O", 0.6085, 0.0399, 0.6714], ["Al", 0.2003, 0.2574, 0.3958], ["O", 0.426, 0.4819, 0.7947], ["O", 0.7649, 0.4622, 0.2647], ["O", 0.8469, 0.282, 0.6605], ["O", 0.2736, 0.718, 0.344], ["O", 0.9447, 0.8962, 0.7689], ["Al", 0.4027, 0.0528, 0.7987], ["O", 0.6985, 0.1108, 0.2467], ["Sc", 0.6241, 0.973, 0.8047], ["Al", 0.9435, 0.4981, 0.8045], ["O", 0.6043, 0.8358, 0.861], ["Al", 0.2939, 0.4026, 0.5099], ["N", 0.5303, 0.2202, 0.7531], ["Al", 0.9078, 0.9073, 0.5824], ["O", 0.3482, 0.2346, 0.399], ["Al", 0.4459, 0.8581, 0.3781], ["Al", 0.9972, 0.2605, 0.3152], ["O", 0.582, 0.6602, 0.4777], ["Al", 0.6389, 0.5851, 0.5312], ["O", 0.1533, 0.2593, 0.5389], ["O", 0.8115, 0.7153, 0.5538], ["Al", 0.7301, 0.5991, 0.2512], ["Al", 0.4978, 0.9848, 0.5592], ["O", 0.5566, 0.0972, 0.8434], ["O", 0.3581, 0.0067, 0.5364], ["O", 0.6748, 0.447, 0.5522], ["Sc", 0.2781, 0.5527, 0.3839], ["O", 0.9665, 0.3766, 0.5414], ["O", 0.3573, 0.6468, 0.2465], ["O", 0.1675, 0.4201, 0.6414], ["O", 0.244, 0.0384, 0.7692], ["Sc", 0.1695, 0.8315, 0.3845], ["O", 0.4749, 0.6288, 0.3455], ["Sc", 0.4881, 0.2521, 0.5625], ["O", 0.0927, 0.7745, 0.7023], ["Sc", 0.8127, 0.875, 0.8392], ["Sc", 0.7944, 0.3626, 0.5944], ["Al", 0.6646, 0.2544, 0.8075], ["O", 0.3416, 0.9918, 0.6563], ["Sc", 0.9461, 0.1744, 0.5274], ["O", 0.9113, 0.2651, 0.3769], ["O", 0.5825, 0.2611, 0.3408], ["O", 0.9533, 0.3437, 0.2655], ["Al", 0.7219, 0.9869, 0.2857], ["H", 0.3098, 0.573, 0.2194], ["H", 0.9852, 0.7474, 0.2343], ["H", 0.7857, 0.2046, 0.2462], ["H", 0.9077, 0.8244, 0.2028], ["H", 0.3201, 0.9376, 0.8896], ["H", 0.3291, 0.3977, 0.9173], ["H", 0.0388, 0.9247, 0.9091], ["H", 0.3076, 0.7152, 0.8515]]}, "definitions": "The barrier for holes is the channel's valence edge less the insulator's, and that for electrons is the insulator's conduction edge less the channel's. By our own rule, the glass's valence edge passes over one filled level for every 20 anions, which in oxides usually puts it 0.2 to 0.7 eV under the highest, and with nitrogen can put it further. Its conduction edge passes over up to as many empty levels that are spread over fewer than ten atoms.", "run_times": ["r²SCAN and HSE06 on the channel in our DFT code, 2 runs (3 to 12 atoms): 22 to 28 s each on 16 vCPUs (AMD EPYC, Intel Xeon).", "melt, quench and vibrations of the glass with PET-MAD, 6 runs (119 atoms): 2,508 to 2,598 s each on 4 vCPUs (AMD EPYC).", "r²SCAN relaxation of the glass in our DFT code, 6 runs (119 atoms): 114 to 399 s each on 16 vCPUs (AMD EPYC).", "levels of the glass in our DFT code, once with HSE06 and twice with dielectric-dependent PBE0, 6 runs (119 atoms): 229 to 362 s each on 16 vCPUs (AMD EPYC).", "melt and quench of the film with PET-MAD, 16 runs (145 atoms): 1,000 to 2,717 s each on 4 vCPUs (AMD EPYC, Intel Xeon).", "relaxation of the sheet on the film with PET-MAD and D3, 16 runs (181 atoms): 473 to 828 s each on 4 vCPUs (AMD EPYC).", "r²SCAN+rVV10 relaxation of the stack in our DFT code, 16 runs (181 atoms): 80 to 136 s each on 16 vCPUs (AMD EPYC, Intel Xeon)."]}